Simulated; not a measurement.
{"formula": "Mo3Te4", "space_group": "R-3", "property": "phonon-limited electrical resistivity", "method": {"name": "An attempt at harmonic phonons and their coupling to the electrons by linear response in PBEsol, with spin–orbit coupling, and then at the Boltzmann equation, whose result our own script scales to the converged plasma energy", "program": "dft"}, "notes": ["The second relaxation has no spin–orbit coupling.", "It's in PBEsol since we don't run r²SCAN's linear response with spin–orbit coupling."], "caution": "Some of these results are doubtful; see the notes after them.", "values": {"resistivity_300K_microohm_cm": null}, "structure": {"cell": {"a": 10.367, "c": 11.922}, "sites": [["Mo", "18f", 0.0132, 0.155, 0.4049], ["Te", "6c", 0, 0, 0.2149], ["Te", "18f", 0.0091, 0.371, 0.2536]], "relaxed_in": "r²SCAN", "starting_structure": "a measured one from the Crystallography Open Database"}, "ground_state": {"method": "r²SCAN", "program": "dft", "energy_above_hull_meV_per_atom": 0, "magnetic_order": "none"}, "notes_on_the_results": {"notes": ["No value is given. It is a semimetal or a poor metal, with a plasma energy of 0.9 eV in PBEsol, whose few carriers depend too much on the functional and the mesh.", "The run's numbers follow all the same. They may be far off.", "The DFT code relaxed the crystal again in PBEsol, where its volume is 6.4% smaller. Linear response gave its harmonic phonons and their coupling to the electrons, with spin–orbit coupling, on a mesh that stands for a supercell 12 Å wide. The electrons' smearing of 0.4 eV, with which the phonons were calculated, can hide a weak charge-density wave. For the sums over the Fermi surface, the phonons and their coupling were interpolated onto a much denser mesh.", "By the Boltzmann equation, phonons give a perfect crystal 477 μΩ cm at 300 K, as the inverse of its mean conductivity. It is 388 in the plane of a and b, and 886 along c.", "Carriers, in PBEsol: a plasma energy of 0.95 eV, 0.37 states per eV per atom at the Fermi level, and a root mean square speed of 0.15 × 10⁶ m/s. The plasma energy is a root mean square over directions. It is 1.05 in the plane of a and b, and 0.700 along c.", "Scattering: λ = 0.39, and λ_tr = 0.39 with each collision counted by how much it turns the current. Half of λ_tr comes from phonons under 12.4 meV. The lifetime, by Drude's formula, is 11.4 fs.", "In μΩ cm, the resistivity is 1207 λ_tr over the square of the plasma energy in eV, times 0.96 for how fully 300 K excites the phonons, and times 0.95 for the rest: the current favours the states that scatter least, and the bands change within kT of the Fermi level. With only the temperature and the phonons' excitation changed, as in Ziman's formula, it rises by 0.357% per K at 300 K, and falls to 83.7 μΩ cm at 77 K, where that formula errs high. Half of the resistivity at 77 K comes from phonons under 10.7 meV.", "The mean free path, weighted by the current, is 1.81 nm. That is so short that a real crystal's resistivity would begin to saturate, below this value. A square wire 8 nm wide along a, the best of three directions at right angles, would have 455 μΩ cm, if its walls scatter every electron diffusely. Wires in other directions may differ: in our two tests on cubic metals, they gave up to 7% more in NiAl, and about twice as much in ReO₃.", "By Drude's formula, the resistivity is scaled from the plasma energy on the Fermi surface's mesh to the converged one. The mean free path isn't scaled, and its change with the mesh isn't given. With an eighth of the points on the mesh for the Fermi surface, the resistivity comes out 2% higher, and changes by up to 2% along single directions, and the wire's differs by 1%. The full mesh's density of states is within 3% of the converged one. The phonons' own mesh wasn't refined. At q = (0, 1, 0.5) and q = (0.5, 0, 0.5) in the reciprocal axes of the cell that is given, where a distortion would double the primitive cell, the phonons are merely interpolated, so an instability there could be missed.", "The remaining notes are on the crystal's structure and ground state.", "Its volume ends 6% larger than in the measured structure from which it began, which is beyond the usual error."], "on_the_method": {"known_error": "In our tests on 16 heavy metals it gave 0.6 to 1.3 times the measured resistivities, and typically 0.85 times. Those runs had passed the checks that this one failed."}}, "run_times": {"this_property": ["PBEsol single point, 2 runs (14 atoms): 5 s (32 k-points) and 33 s (250 k-points) on 4 vCPUs (Intel Xeon).", "PBEsol relaxation (14 atoms, 112 k-points, 7 steps): 13 s on 16 vCPUs (Intel Xeon).", "PBEsol+SOC DFPT electron–phonon coupling with its ground state, Boltzmann resistivity and Eliashberg equations (14 atoms, 108 k-points, 4-point q-mesh, 2,048-point fine k- and q-mesh): 3.9 h on 60 vCPUs (Intel Xeon).", "Together these used 232 vCPU-hours."]}}